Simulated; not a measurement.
{"formula": "Ca2AuGa3Al4", "space_group": "P-4m2", "property": "electric field gradients and quadrupole couplings", "method": {"name": "r²SCAN", "program": "dft", "known_error": "These runs use's own PAW data, which differ from the ground state's."}, "notes": ["The gradients are for atoms at rest. Vzz is the tensor's principal value of largest size. A coupling is the size of eQVzz/h, for the isotope's tabulated quadrupole moment Q (Stone, IAEA, INDC(NDS)-0833, 2021). A site's number counts its element's sites in the structure's order.", "Spin–orbit coupling is left out, which can move the gradients at and beside Au. In our tests it moved some heavy elements' by next to nothing, and Bi's in Bi₂Se₃ by over half."], "caution": "Some of these results are doubtful; see the notes after them.", "structure": {"cell": {"a": 4.245, "c": 11.009}, "sites": [["Ca", "2g", 0, 0.5, 0.2444], ["Au", "1a", 0, 0, 0], ["Ga", "1b", 0.5, 0.5, 0], ["Ga", "2g", 0, 0.5, 0.6399], ["Al", "1c", 0.5, 0.5, 0.5], ["Al", "1d", 0, 0, 0.5], ["Al", "2g", 0, 0.5, 0.8672]], "relaxed_in": "r²SCAN", "starting_structure": "a calculated one from the Alexandria database"}, "values": {"sites": {"Ca": {"Vzz_1e21_V_per_m2": 0.63, "asymmetry": 0.96, "isotope": "43Ca", "quadrupole_coupling_size_MHz": 0.618, "highest_NQR_line_MHz": 0.119}, "Au": {"Vzz_1e21_V_per_m2": -18.6, "asymmetry": 0.0, "Vzz_axis": "along c", "isotope": "197Au", "quadrupole_coupling_size_MHz": 247, "highest_NQR_line_MHz": 123}, "Ga1": {"Vzz_1e21_V_per_m2": -6.95, "asymmetry": 0.0, "isotope": "69Ga", "quadrupole_coupling_size_MHz": 28.7, "highest_NQR_line_MHz": 14.4}, "Ga2": {"Vzz_1e21_V_per_m2": -3.51, "asymmetry": 0.1, "isotope": "69Ga", "quadrupole_coupling_size_MHz": 14.5, "highest_NQR_line_MHz": 7.26}, "Al1": {"Vzz_1e21_V_per_m2": -1.22, "asymmetry": 0.0, "isotope": "27Al", "quadrupole_coupling_size_MHz": 4.31, "highest_NQR_line_MHz": 1.29}, "Al2": {"Vzz_1e21_V_per_m2": -1.38, "asymmetry": 0.0, "isotope": "27Al", "quadrupole_coupling_size_MHz": 4.89, "highest_NQR_line_MHz": 1.47}, "Al3": {"Vzz_1e21_V_per_m2": 0.72, "asymmetry": 0.39, "isotope": "27Al", "quadrupole_coupling_size_MHz": 2.55, "highest_NQR_line_MHz": 0.745}}}, "ground_state": {"method": "r²SCAN", "program": "dft", "energy_above_hull_meV_per_atom": 56, "magnetic_order": "none"}, "notes_on_the_results": {"notes": ["By Löwdin's projections in the DFT code, Au's d orbitals hold 9.57 electrons, and dxy + dx²−y² − (dxz + dyz)/2 − dz² is +0.01, with z along the axis of Vzz. These counts move charge from anions to cations, so they compare only between sites with like neighbours, and to about 0.03 electron. A positive imbalance makes Vzz more positive, but uneven p orbitals, which aren't counted, often outweigh it.", "The gradient at Au is less sure than the known error says. Those of linear gold(I) were 11 to 38% too small, and those of square-planar gold(III) up to 1.9 mm/s off, most of all where the measured one is near zero.", "At Ca, Ga1, Ga2, Al1, Al2 and Al3, a coarser mesh of k-points may change the gradient by up to a quarter, or by 0.04 × 10²¹ V/m² where it is small.", "Where the asymmetry is near 1, Vzz's sign and axis say little."]}, "run_times": {"this_property": ["r²SCAN single point with electric field gradients (10 atoms, 1,960 k-points): 2.8 min on 4 vCPUs (Intel Xeon).", "r²SCAN single point with electric field gradients on a coarser k-mesh as a check (10 atoms, 968 k-points): 94 s on 4 vCPUs (Intel Xeon).", "r²SCAN single point (10 atoms, 432 k-points): 27 s on 4 vCPUs (AMD EPYC).", "Together these used 19 vCPU-minutes."]}}